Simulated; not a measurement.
{"formula": "CaO", "space_group": "Fm-3m", "property": "thermal expansion", "method": {"name": "the quasi-harmonic approximation to first order (Grüneisen's relation), by finite displacements in r²SCAN", "program": "The DFT code for the forces and stresses, with our own scripts for the phonons and their sums", "known_error": "In our test of r²SCAN on 31 insulators without moments, mostly simple and all bonded in three dimensions, the mean coefficient near 300 K was typically 9% from the measured one, and nine in ten were within 20%."}, "notes": ["The phonons are frozen waves at 5 special wavevectors, in supercells of up to 8 atoms, with the crystal pulled and pushed by up to 0.8%.", "The modes and the stiffness are kept as at 0 K, so above 300 K a real crystal's coefficient usually rises further than these do.", "The full quasi-harmonic approximation, which lets the crystal soften as it swells, tends to overshoot in insulators. Here the full approximation takes each frequency as a straight line in the strain. In our test on seven cubic crystals, a fifth to a third of its rise over the first-order value came from that simplification.", "The middle third of the modes may mix unlike ones, so its mean frequency may be that of none of them.", "In our test, a finer set of wavevectors typically moved the Grüneisen parameter of a group of modes by under 0.1, but by up to 0.4, and its mean frequency by up to 6%.", "The listed modes are at the volume of 0 K, and their Grüneisen parameters are for pressure from all sides. A single mode's is less sure than a group's, above all at a low frequency.", "Left out are defects, melting and other changes of phase, and any anharmonicity beyond the modes' shift with strain.", "A mean coefficient is over the directions, and at one temperature unless a range is named. The bulk moduli are Reuss's bound. Those at 0 and 300 K are the static lattice's at those temperatures' volumes, so they have only the softening that comes from swelling. The modes are grouped by frequency, and their Grüneisen parameters are weighted by heat capacity. Those, the thermal pressures and any compliances are at the volume of 0 K with zero-point motion, and the mean coefficient is the thermal pressure over three times the modulus there.", "Wavevectors q are in the reciprocal axes of the conventional cell.", "The remaining notes are on the crystal's structure and ground state.", "The gap in r²SCAN is typically 20 to 30% too narrow, by our tests."], "structure": {"cell": {"a": 4.795}, "sites": [["Ca", "4a", 0, 0, 0], ["O", "4b", 0.5, 0.5, 0.5]], "relaxed_in": "r²SCAN", "starting_structure": "a measured one from the Crystallography Open Database"}, "values": {"mean_linear_expansion_at_300_K_1e-6_per_K": 11.6, "mean_linear_expansion_by_temperature_1e-6_per_K": {"100 K": 4.4, "200 K": 9.6, "300 K": 11.6, "400 K": 12.4, "500 K": 12.8, "700 K": 13.2, "1000 K": 13.4, "1300 K": 13.5}, "mean_linear_expansion_from_300_to_1000_K_1e-6_per_K": 13.0, "fully_quasi_harmonic_expansion_at_300_K_1e-6_per_K": 12.2, "mean_gruneisen_parameter_at_300_K": 1.57, "mean_frequency_by_third_of_the_modes_cm-1": {"lowest": 192, "middle": 293, "highest": 393}, "gruneisen_parameter_by_third_of_the_modes": {"lowest": 1.4, "middle": 1.9, "highest": 1.3}, "part_of_mean_expansion_by_third_of_the_modes_1e-6_per_K": {"lowest": 3.9, "middle": 4.8, "highest": 2.9}, "thermal_pressure_at_300_K_MPa_per_K": 3.9, "zero_point_swelling_percent_of_volume": 0.83, "volume_at_300_K_Å3_per_atom": 13.97, "density_at_300_K_g_per_cm3": 3.33, "static_bulk_modulus_GPa": 117, "bulk_modulus_at_0_K_GPa": 114, "bulk_modulus_at_300_K_GPa": 111, "heat_capacity_at_constant_pressure_at_300_K_J_per_K_mol_atoms": 21.4, "specific_heat_at_300_K_J_per_g_K": 0.762, "calculated_wavevectors": [{"at": "q = (1/4, 1/4, 1/4)", "percent_of_zone": 12.5, "modes_as_cm-1_and_gruneisen_parameter": [[130, 2.0], [130, 2.0], [232, 1.01], [294, 2.27], [294, 2.27], [536, 1.07]]}, {"at": "q = (1/2, 0, 0)", "percent_of_zone": 12.5, "modes_as_cm-1_and_gruneisen_parameter": [[147, 0.1], [147, 0.1], [233, 2.42], [293, 2.52], [293, 2.52], [493, 0.87]]}, {"at": "q = (3/4, 1/4, 1/4)", "percent_of_zone": 37.5, "modes_as_cm-1_and_gruneisen_parameter": [[193, 1.26], [226, 1.76], [305, 2.1], [307, 1.8], [334, 1.24], [433, 1.02]]}, {"at": "q = (1/2, 1/2, 0)", "percent_of_zone": 25.0, "modes_as_cm-1_and_gruneisen_parameter": [[176, 2.46], [223, 0.8], [295, 1.49], [309, 1.86], [321, 1.99], [471, 1.0]]}, {"at": "W", "percent_of_zone": 12.5, "modes_as_cm-1_and_gruneisen_parameter": [[240, 1.52], [265, 1.66], [265, 1.66], [349, 1.22], [349, 1.22], [361, 1.51]]}]}, "measured": ["The measured bulk modulus is 113 GPa (quoted by Toher et al., arXiv:1611.05714, 2016).", "The measured heat capacity is 21.1 J/(K·mol of atoms), at 300 K (quoted by Nath et al., arXiv:1603.06924, 2016).", "Measured: Grüneisen parameter 1.31.", "Measured: Grüneisen parameter 1.19 (lime, 298 K).", "Measured: Grüneisen parameter 1.27.", "Measured: bulk modulus 114 GPa.", "Measured: bulk modulus 112.5 GPa (rock salt, single crystal, 298 K, adiabatic, ultrasonic pulse).", "Measured: bulk modulus 112.5 GPa (adiabatic).", "Measured: density 3.34 g/cm³ (cubic, 298 K).", "Measured: density 3.4 g/cm³ (cubic, 293 K).", "Measured: density 3.345 g/cm³ (lime, 299 K, X-ray cell volume).", "Measured: heat capacity 42 J/(mol K) (single crystal, 298 K).", "Measured: heat capacity 42.18 J/(mol K) (300 K).", "Measured: heat capacity 42 J/(mol K) (298.15 K, evaluated compilation).", "Measured: linear thermal expansion coefficient 13 10⁻⁶/K (ceramic, 293 to 1273 K).", "Measured: linear thermal expansion coefficient 14 10⁻⁶/K (293 to 973 K, mean).", "Measured: linear thermal expansion coefficient 13.8 10⁻⁶/K (cubic, 293 to 1273 K).", "Measured: volume 13.92 Å³/atom (300 K, diffraction).", "Measured: volume 13.94 Å³/atom (298 K, diffraction)."], "ground_state": {"method": "r²SCAN", "program": "dft", "energy_above_hull_meV_per_atom": 0, "magnetic_order": "none"}, "notes_on_the_results": {"notes": ["The wavevectors were chosen by the learned potentials PET-OMAD and PET-MAD, which give 12.2 and 12.5 × 10⁻⁶/K for the mean coefficient at 300 K, on structures that the potentials relaxed and DFT didn't. In our tests such a set typically missed a denser one's mean coefficient by 1%, and one time in ten by 4%.", "No mode at these wavevectors has a negative Grüneisen parameter.", "In DFT the crystal has no imaginary mode at the wavevectors that were calculated for these numbers, near the volume that zero-point motion gives it. It is stable throughout the zone in the learned potentials PET-OMAD, PET-MAD and PET-OMat, on structures that the potentials relaxed and DFT didn't.", "A separate calculation of its harmonic spectrum, by frozen waves, found no imaginary mode at its own wavevectors."]}, "run_times": {"this_property": ["The learned potential PET-OMAD, relaxation, and quasi-harmonic phonons in supercells (2-atom unit cell): 27 s on 4 vCPUs (AMD EPYC).", "The learned potential PET-MAD, relaxation, and quasi-harmonic phonons in supercells (2-atom unit cell): 33 s on 4 vCPUs (AMD EPYC).", "The learned potential PET-OMat, relaxation, and quasi-harmonic phonons in supercells (2-atom unit cell): 28 s on 4 vCPUs (AMD EPYC).", "r²SCAN single point, 18 runs: from 2 s (2 atoms, 9×9×9 k-mesh) to 26 s (8 atoms, 84 k-points, 537 eV cutoff) on 4 vCPUs, summing to 2.8 min.", "Together these used 17 vCPU-minutes."]}}